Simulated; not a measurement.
{"formula": "PaI3Br", "space_group": "C2/m", "property": "magnetic ground state among collinear orders", "method": {"name": "r²SCAN+rVV10", "program": "dft", "known_error": "On compounds of Ce, Yb and the actinides in our tests, it told rightly whether a magnet has a net moment or is an antiferromagnet in 29 of 41, and gave moments to 30 of 43 that have no magnetic order. Its competing phases and elements may have used any of our builds. Put on one zero, their energies agreed within 0.13 meV per atom in nine of ten, but about one magnetic run in fifty ended in another state."}, "notes": ["The moments are spins alone, and a site's is that within a sphere whose radius is about 0.4 of its atom's shortest bond.", "A label such as I2 counts that element's sites, in the structure's order.", "The values with spin–orbit coupling rest on a further run, with no atom moved and the spins started along c. All the others leave it out.", "Few compounds of Pa have been made, so a missing competing phase is likelier than usual.", "A partly filled 5f shell has several states in r²SCAN, and a calculation can end in one that is up to 0.1 eV per atom above the lowest, with another gap and another ranking of the magnetic orders. An order of the 5f electrons can distort a crystal far more here than it really does: in our tests it strained a cubic one by 3.5%.", "The moments on protactinium are the spins alone, without the orbital moment, which opposes the spin and is usually as large or larger. The real moments on protactinium, and their order, may be quite different, or they may vanish.", "r²SCAN puts the filled 5f levels of protactinium too high and the empty ones too low, so the real gap may be much wider than r²SCAN's, as it was by 1.5 to 2 eV in our tests of three dioxides.", "With spin–orbit coupling a gap in r²SCAN+rVV10 is usually too narrow, so it needn't be nearer the real one than the gap without."], "caution": "Some of these results are doubtful; see the notes after them.", "values": {"magnetic_order": "antiferromagnetic", "kind_of_order_is_decided_in_this_method": true, "net_moment_μB_per_formula_unit": 0.0, "site_moments_μB": {"Pa": [1.01, -1.01], "I2": [0.03, -0.03]}, "with_spin_orbit": {"sizes_of_spin_moments_μB": {"Pa": 0.93}}, "without_it_on_the_same_k_points": {"sizes_of_spin_moments_μB": {"Pa": 1.01}}, "list_of_orders_from_another_structure_or_filling": [{"order": "the ground state's order (spins opposed in all of the Pa–Pa pairs at 4.35 Å and half at 7.03 Å)", "energy_meV_per_magnetic_atom": -41}, {"order": "spins opposed in none of the Pa–Pa pairs at 4.35 Å and half at 7.03 Å", "energy_meV_per_magnetic_atom": -40}, {"order": "parallel spins", "energy_meV_per_magnetic_atom": 0}, {"order": "spins opposed in none of the Pa–Pa pairs at 4.35 Å and all at 7.03 Å", "energy_meV_per_magnetic_atom": 0.1}]}, "structure": {"cell": {"a": 13.63, "b": 8.849, "c": 9.77, "beta": 133.15}, "sites": [["Pa", "4e", 0.25, 0.25, 0], ["I", "4i", 0.2172, 0, 0.1882], ["I", "8j", 0.042, 0.2524, 0.3182], ["Br", "4i", 0.2747, 0, 0.8339]], "relaxed_in": "r²SCAN+rVV10", "starting_structure": "a calculated one from the Alexandria database"}, "ground_state": {"method": "r²SCAN+rVV10", "program": "dft", "energy_above_hull_meV_per_atom": 47}, "notes_on_the_results": {"notes": ["By their coarse meshes of k-points, the list's energies can be several meV off.", "The crystal's relaxation began in space group Imma with 10 atoms in the primitive cell, and didn't keep that symmetry.", "Spins are opposed in all of the Pa–Pa pairs at 4.42 Å.", "This is the lowest state found from 13 collinear starts. The list's distances and energies, per Pa, are from rougher runs with fewer k-points, on the structure to which parallel spins first relaxed. With the two compared states relaxed and with the full k-points, this state lies 1.5 meV per Pa below parallel spins. The list leaves out further states, from +0.5 up.", "Parallel spins gain 56 meV per Pa by a distortion that changes the crystal's symmetry, to which an opposed order led, and the comparison allows for that. Much of that gain may come from another filling of the f orbitals, and not from the atoms' moves.", "The list is from before parallel spins gained 56 meV per Pa, so its differences hold much of that gain, and aren't couplings of the spins.", "The ground state's band edges weren't searched for again with spin–orbit coupling, so its gap with that may be too wide."]}}